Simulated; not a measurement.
{"formula": "AgZn6Ga5", "space_group": "Pmmm", "property": "relaxed structure and formation energy", "method": {"name": "r²SCAN", "program": "dft", "known_error": "On alloys and other crystals with few anions or none in our tests, it missed measured formation enthalpies by 0.05 eV per atom and volumes by 1.5% on average. Its competing phases and elements may have used any of our builds. Put on one zero, their energies agreed within 0.13 meV per atom in nine of ten, but about one magnetic run in fifty ended in another state."}, "notes": ["A learned potential took the relaxation's first steps, and DFT finished it. No distortion of lower symmetry was looked for, except any that an order of spins or orbitals brings, so the crystal may be unstable against one.", "The hull is built from a list of measured and predicted phases of these elements, in the same method. Most of those were relaxed by a learned potential and then loosely by DFT, which in a few left the potential's cell as it was.", "In our tests the cohesive energies of 22 transition metals missed by 0.4 eV per atom on average, and a compound carries its elements' errors in proportion.", "The states at the Fermi level are averaged over about 0.1 eV.", "A label such as Zn1 counts that element's sites, in the structure's order.", "The formation energy is relative to fcc Ag, hcp Zn and α-Ga.", "Our list of phases has no other structure of this formula, so none was compared."], "caution": "Some of these results are doubtful; see the notes after them.", "values": {"formation_energy_eV_per_atom": 0.074, "energy_above_hull_meV_per_atom": 90, "cohesive_energy_eV_per_atom": 2.08, "band_gap_eV": 0.0, "states_at_fermi_level_per_eV_per_atom": 0.25, "unenhanced_sommerfeld_coefficient_mJ_per_K2_per_mol_of_atoms": 0.6, "density_g_per_cm3": 7.05, "volume_Å3_per_atom": 16.66, "magnetic_order": "none", "dimensions_of_bonding": 3, "is_polar": false, "nearest_neighbours_Å": {"Ga–Ga": 2.45, "Zn–Zn": 2.46, "Ag–Zn": 2.72, "Zn–Ga": 2.72}, "neighbours": {"Ag": "8 Zn (4 at 2.72 and 4 at 2.84 Å) and 4 Ga at 2.73 Å [cuboctahedron]", "Zn1": "6 Ga (2 at 2.72, 2 at 2.75 and 2 at 2.87 Å), 4 Zn at 2.73 Å and 2 Ag at 2.84 Å [cuboctahedron]", "Zn2": "3 Zn (1 at 2.46 and 2 at 2.73 Å), 1 Ag at 2.72 Å and 5 Ga (1 at 2.75, 2 at 2.84 and 2 at 2.87 Å)", "Ga1": "4 Ga at 2.72 Å and 8 Zn (4 at 2.75 and 4 at 2.87 Å) [cuboctahedron]", "Ga2": "1 Ga at 2.45 Å, 6 Zn (2 at 2.72 and 4 at 2.84 Å) and 2 Ag at 2.73 Å", "Ga3": "3 Ga (1 at 2.47 and 2 at 2.72 Å) and 6 Zn (2 at 2.75 and 4 at 2.87 Å)"}, "lowest_mixture_of_other_formulas": [{"formula": "AgZn5", "space_group": "P-62m", "share_of_atoms": 0.5, "formation_energy_eV_per_atom": -0.032, "structure_is_from": "OQMD"}, {"formula": "Ga", "share_of_atoms": 0.417}, {"formula": "Zn", "share_of_atoms": 0.083}], "energy_above_that_mixture_meV_per_atom": 90}, "structure": {"cell": {"a": 4.023, "b": 6.14, "c": 8.097}, "sites": [["Ag", "1a", 0, 0, 0], ["Zn", "2s", 0.5, 0, 0.2475], ["Zn", "4u", 0, 0.3, 0.2476], ["Ga", "1c", 0, 0, 0.5], ["Ga", "2o", 0.5, 0.3002, 0], ["Ga", "2p", 0.5, 0.2987, 0.5]], "relaxed_in": "r²SCAN", "before_relaxation": {"source": "a calculated one from the Alexandria database", "space_group": "P2/m", "cell": {"a": 4.157, "b": 7.889, "c": 6.408, "beta": 108.1}, "sites": [["Ag", "1a", 0, 0, 0], ["Zn", "2j", 0.5, 0.2518, 0], ["Zn", "4o", 0.1691, 0.2477, 0.3372], ["Ga", "1b", 0, 0.5, 0], ["Ga", "2m", 0.3365, 0, 0.6742], ["Ga", "2n", 0.3336, 0.5, 0.6658]]}}, "notes_on_the_results": {"notes": ["In a separate calculation of its elastic constants at 0 K, a strain lowered the structure's energy, so it came out mechanically unstable. These values are for it undistorted.", "The crystal's relaxation moved far from the starting structure.", "The crystal's relaxation began in space group P2/m with 12 atoms in the primitive cell, and ended within 0.03 Å of the higher symmetry of space group Pmmm.", "No lower state came from starting with parallel spins."]}, "run_times": {"relaxation_and_ground_state": ["The learned potential PET-MAD, first guess at the structure, which DFT may not use (12 atoms): 11 s on 4 vCPUs (AMD EPYC).", "r²SCAN single point, 2 runs (12 atoms): 14 s (162 k-points, light settings) and 15 s (48 k-points, spin-polarised) on 4 vCPUs (AMD EPYC).", "r²SCAN single point, 3 runs (12 atoms): from 7 s (162 k-points, spin-polarised, light settings) to 13 s (480 k-points) on 16 vCPUs (AMD EPYC), summing to 27 s.", "r²SCAN relaxation, 2 runs (12 atoms): 23 s (210 k-points, 11 steps) and 79 s (480 k-points, 17 steps) on 16 vCPUs (AMD EPYC).", "r²SCAN single point with band energies (12 atoms, 240 k-points, bands at 322 k-points): 14 s on 16 vCPUs (AMD EPYC).", "Together these used 41 vCPU-minutes."]}}